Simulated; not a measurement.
{"material": "amorphous SiO₂/largely crystalline HfO₂ with an oxide layer of 75% La and 25% Tl", "family": "dipole layers between amorphous silica and largely crystalline hafnia", "design": {"dopant": "Tl", "codopant": "La", "share": 75}, "added_cations_1e14_per_cm2": {"La": 5.44, "Tl": 1.81}, "method": "Learned potentials made this structure. NEP89 quenched the two films, and PET-MAD relaxed them, and then, with every mass set to 25 u, melted the middle of the stack at 5000 K, held it at 3200 K for 4.5 ps, cooled it to 1400 K in 9 ps and then to 100 K, and relaxed it. r²SCAN at 500 eV (PAW, Γ point, dipole correction) then relaxed it for up to 12 steps, towards 0.12 eV/Å. Atoms tagged 0 stayed where the potentials put them, and those tagged 2 moved as one body. The undoped stacks' and crystalline oxides' values were calculated beforehand in the DFT code, with the same PAW files. A threshold shift is the vacuum step of a blank, which is the same stack with a layer of HfO₂, less this stack's.", "check_against_measurements": "This method missed its check: for six elements, differences between mean shifts were 0.32 V off, where 0.25 was allowed and predicting no change gives 0.44. That supports a large change's direction, and not its size. The other quantities are unchecked. No measured shift was compared for Tl.", "limits": "There is no silicon channel, gate metal or fixed charge, and the layer was put at the interface by hand. The potentials have no explicit long-range electrostatics. PET-MAD's energies favour large dipoles more than r²SCAN's do, so it probably exaggerates differences between layers. The slab's free faces can set its gap. The melt's height is fixed by an assumed volume for each oxide, which the added thickness mostly repeats.", "note": "This is one small glass. Its step scatters from glass to glass by 0.6 to 1.2 V, depending on the layer, so only the mean of many is a prediction. A state's shares are as the DFT code divides it among the atoms, and another division would give other shares.", "zero_of_the_shifts": "The blank only adds HfO₂ to HfO₂, which should shift nothing, yet its vacuum step lies 0.26 ± 0.05 V from that of the stack with no layer, for an unknown cause. So the zero of these shifts is unsure by about that much, and those from the blank were mostly more negative than the measured ones.", "threshold_shift_of_all_cells_V": {"mean": -0.825, "standard_error": 0.069, "cells": 127, "mean_from_the_stack_with_no_layer": -0.556}, "r2SCAN": {"vacuum_step_hafnia_less_silica_eV": -1.041, "slab_gap_eV": 4.31, "highest_filled_state_shares": {"O": 0.69, "Si": 0.01, "Hf": 0.04, "La": 0.01, "Tl": 0.25}, "lowest_empty_state_shares": {"O": 0.4, "Si": 0.0, "Hf": 0.59, "La": 0.0, "Tl": 0.0}, "threshold_shift_V": -0.325, "largest_force_left_eV_per_angstrom": 0.117, "dopants": {"La": {"effective_coordination_number": 4.57, "oxygen_bond_angstrom": 2.376, "share_of_its_oxygens_on_Si": 0.58, "share_of_its_oxygens_on_Hf": 0.54}, "Tl": {"effective_coordination_number": 5.47, "oxygen_bond_angstrom": 2.84, "share_of_its_oxygens_on_Si": 0.53, "share_of_its_oxygens_on_Hf": 0.53}}, "Si_O_Si_bridges": 42, "oxygens_on_one_Si": 12, "O_O_bonds": 0}, "structure_from_the_learned_potentials": {"cell_angstrom": [10.5, 10.5, 30.0], "elements": "O O O O O Si Si O Si Si Si Si O O O O O O Si O O O Si O Si Si O Si Si O O O O O O Si O O O O Si O O O O Si Si Si O O O Si Si Si O O O O O O O Si O O O Si O O Si Si O O Hf O O O Hf Hf O O O O Hf O O Hf O O Hf O Hf O O O Hf O O O O O Hf Hf O O O O O O O Hf O O O O O O O Hf Hf Hf Hf O O O O O Hf O O Hf Hf O O Hf Hf O O Hf Hf O Hf Hf O O La La O La O O Tl O La O La O O O O Tl O La", "tags": "000111011101001011000011101100111010001100010100101011000010011110001111122112112121112111222211122221122222211211121122211122222212112112111221111111111111111111", "positions_angstrom": [[0.65, 7.372, 8.891], [7.923, 1.244, 9.119], [8.606, 9.774, 6.106], [9.63, 9.611, 12.697], [3.39, 9.565, 10.405], [7.938, 6.604, 10.29], [7.054, 9.508, 6.549], [6.856, 6.6, 11.499], [7.965, 2.901, 9.494], [5.381, 6.207, 12.154], [3.577, 5.791, 7.481], [9.193, 5.251, 14.298], [9.646, 9.429, 8.414], [1.666, 3.479, 5.554], [8.881, 7.957, 10.384], [0.365, 2.667, 7.652], [0.533, 4.2, 12.101], [1.861, 6.233, 11.434], [6.63, 6.561, 7.284], [2.725, 1.775, 7.176], [2.504, 6.864, 6.882], [7.392, 6.573, 8.729], [2.597, 0.937, 12.96], [8.102, 6.299, 14.829], [10.264, 0.056, 13.828], [6.426, 0.661, 8.857], [5.501, 0.63, 10.211], [9.485, 4.188, 11.6], [10.016, 9.482, 6.846], [9.395, 3.806, 5.782], [9.146, 2.869, 10.672], [9.0, 5.398, 10.609], [4.059, 0.217, 12.569], [0.58, 0.2, 6.663], [9.974, 9.86, 15.247], [1.262, 1.297, 7.666], [8.175, 3.65, 8.095], [7.003, 2.709, 5.855], [6.606, 3.349, 10.147], [4.415, 6.293, 10.848], [0.353, 3.848, 6.506], [1.536, 0.612, 9.094], [5.041, 6.431, 7.573], [3.104, 2.33, 13.511], [3.737, 4.37, 6.735], [3.646, 6.861, 14.548], [5.783, 1.675, 6.164], [3.136, 2.977, 6.17], [8.624, 4.29, 13.013], [4.432, 2.27, 5.437], [7.744, 0.989, 15.766], [7.929, 3.869, 6.508], [3.046, 5.46, 10.533], [1.907, 10.284, 10.4], [6.676, 9.743, 8.122], [6.801, 7.912, 6.379], [5.627, 1.62, 7.799], [6.175, 0.134, 5.723], [6.07, 9.229, 11.682], [0.434, 5.36, 7.122], [0.163, 8.031, 6.429], [10.21, 8.462, 9.6], [0.709, 9.228, 10.602], [9.524, 1.482, 13.58], [9.288, 4.07, 15.443], [0.928, 6.899, 7.335], [2.892, 5.455, 8.913], [7.207, 5.324, 6.397], [4.745, 9.975, 11.259], [1.3, 5.517, 12.794], [3.164, 3.949, 11.001], [4.739, 7.214, 13.312], [1.771, 10.468, 20.406], [1.572, 0.136, 22.55], [10.317, 8.241, 24.56], [6.855, 6.623, 20.908], [7.133, 7.921, 19.106], [3.32, 1.552, 23.033], [10.358, 0.91, 20.794], [8.906, 8.798, 19.846], [6.821, 0.183, 24.505], [1.121, 6.071, 18.634], [10.318, 6.801, 23.036], [2.231, 0.617, 18.555], [7.936, 3.792, 18.152], [8.57, 5.193, 20.427], [5.068, 7.916, 22.746], [3.565, 9.321, 20.342], [10.388, 7.639, 18.995], [5.172, 1.218, 18.772], [5.069, 9.389, 24.135], [8.58, 5.387, 22.55], [3.319, 0.183, 24.506], [8.566, 7.913, 22.748], [3.37, 2.332, 18.624], [3.35, 1.433, 20.895], [10.074, 3.983, 20.125], [6.815, 8.242, 24.563], [5.068, 2.667, 22.743], [6.82, 5.432, 24.505], [5.069, 4.138, 24.134], [1.405, 5.131, 20.359], [4.95, 3.791, 18.981], [10.322, 5.432, 24.51], [3.319, 5.434, 24.508], [3.32, 8.243, 24.561], [8.58, 0.136, 22.55], [1.571, 5.386, 22.551], [10.321, 0.181, 24.508], [7.882, 2.474, 14.523], [3.024, 2.642, 16.748], [8.569, 2.664, 22.748], [3.33, 5.988, 20.678], [10.434, 8.924, 17.495], [1.973, 3.522, 19.349], [1.568, 7.914, 22.75], [6.56, 9.43, 20.247], [8.833, 10.356, 16.958], [3.317, 6.803, 23.035], [6.816, 6.803, 23.036], [1.569, 9.388, 24.135], [5.413, 4.752, 12.843], [8.204, 1.044, 18.677], [5.65, 6.526, 18.651], [5.074, 0.14, 22.55], [10.321, 2.992, 24.557], [8.569, 9.387, 24.135], [6.817, 2.993, 24.559], [1.572, 2.664, 22.746], [1.571, 4.138, 24.135], [8.519, 0.122, 20.454], [3.321, 2.992, 24.56], [7.486, 8.803, 17.362], [5.24, 5.365, 20.306], [6.818, 1.554, 23.034], [10.265, 6.465, 20.92], [8.572, 6.413, 18.756], [8.572, 4.138, 24.134], [4.973, 0.098, 20.477], [10.438, 1.186, 17.057], [6.712, 2.577, 19.181], [10.32, 1.551, 23.034], [5.07, 5.388, 22.549], [6.866, 1.408, 20.918], [8.039, 0.269, 11.724], [4.978, 2.838, 11.645], [0.032, 6.026, 13.726], [4.084, 3.729, 15.063], [6.399, 3.544, 15.462], [6.846, 1.775, 12.971], [3.336, 7.647, 18.303], [4.512, 5.982, 15.634], [10.289, 3.201, 17.832], [1.827, 0.92, 11.54], [6.921, 5.407, 16.664], [6.88, 4.048, 20.615], [2.578, 5.608, 13.874], [2.881, 8.116, 15.152], [1.119, 8.703, 20.029], [7.088, 8.561, 14.332], [1.473, 0.219, 13.941], [1.634, 10.025, 16.433]]}, "structure_after_r2SCAN": {"cell_angstrom": [10.5, 10.5, 30.0], "elements": "O O O O O Si Si O Si Si Si Si O O O O O O Si O O O Si O Si Si O Si Si O O O O O O Si O O O O Si O O O O Si Si Si O O O Si Si Si O O O O O O O Si O O O Si O O Si Si O O Hf O O O Hf Hf O O O O Hf O O Hf O O Hf O Hf O O O Hf O O O O O Hf Hf O O O O O O O Hf O O O O O O O Hf Hf Hf Hf O O O O O Hf O O Hf Hf O O Hf Hf O O Hf Hf O Hf Hf O O La La O La O O Tl O La O La O O O O Tl O La", "tags": "000111011101001011000011101100111010001100010100101011000010011110001111122112112121112111222211122221122222211211121122211122222212112112111221111111111111111111", "positions_angstrom": [[0.65, 7.372, 8.891], [7.923, 1.244, 9.119], [8.606, 9.774, 6.106], [9.704, 9.561, 12.662], [3.414, 9.557, 10.391], [7.99, 6.59, 10.268], [7.054, 9.508, 6.549], [6.94, 6.569, 11.496], [8.008, 2.888, 9.492], [5.472, 6.153, 12.124], [3.577, 5.791, 7.481], [9.316, 5.154, 14.227], [9.646, 9.429, 8.414], [1.666, 3.479, 5.554], [8.906, 7.957, 10.379], [0.365, 2.667, 7.652], [0.636, 4.182, 12.005], [1.966, 6.228, 11.419], [6.63, 6.561, 7.284], [2.725, 1.775, 7.176], [2.504, 6.864, 6.882], [7.392, 6.573, 8.729], [2.674, 0.948, 12.936], [8.238, 6.188, 14.807], [10.402, -0.041, 13.793], [6.426, 0.661, 8.857], [5.506, 0.632, 10.203], [9.585, 4.178, 11.517], [10.016, 9.482, 6.846], [9.395, 3.806, 5.782], [9.239, 2.86, 10.601], [9.078, 5.396, 10.546], [4.136, 0.239, 12.536], [0.58, 0.2, 6.663], [10.171, 9.685, 15.179], [1.262, 1.297, 7.666], [8.175, 3.65, 8.095], [7.003, 2.709, 5.855], [6.677, 3.338, 10.195], [4.516, 6.229, 10.812], [0.353, 3.848, 6.506], [1.536, 0.612, 9.094], [5.041, 6.431, 7.573], [3.148, 2.341, 13.508], [3.737, 4.37, 6.735], [3.77, 6.746, 14.49], [5.783, 1.675, 6.164], [3.136, 2.977, 6.17], [8.739, 4.244, 12.934], [4.432, 2.27, 5.437], [8.018, 0.83, 15.813], [7.929, 3.869, 6.508], [3.123, 5.432, 10.518], [1.939, 10.289, 10.392], [6.676, 9.743, 8.122], [6.801, 7.912, 6.379], [5.627, 1.62, 7.799], [6.175, 0.134, 5.723], [6.101, 9.2, 11.626], [0.434, 5.36, 7.122], [0.163, 8.031, 6.429], [10.232, 8.474, 9.599], [0.741, 9.234, 10.592], [9.7, 1.412, 13.61], [9.415, 3.965, 15.368], [0.928, 6.899, 7.335], [2.892, 5.455, 8.913], [7.207, 5.324, 6.397], [4.778, 9.958, 11.231], [1.417, 5.46, 12.751], [3.241, 3.915, 10.961], [4.834, 7.162, 13.267], [2.263, 10.139, 20.332], [2.073, -0.194, 22.487], [10.817, 7.912, 24.497], [7.355, 6.318, 20.849], [7.603, 7.655, 19.086], [3.82, 1.223, 22.971], [10.859, 0.585, 20.738], [9.398, 8.518, 19.755], [7.322, -0.147, 24.442], [1.537, 5.709, 18.525], [10.818, 6.471, 22.974], [2.691, 0.327, 18.482], [8.448, 3.531, 18.18], [9.046, 4.889, 20.355], [5.569, 7.586, 22.684], [4.056, 9.012, 20.295], [10.846, 7.334, 18.863], [5.654, 0.925, 18.722], [5.57, 9.059, 24.072], [9.08, 5.058, 22.488], [3.819, -0.146, 24.444], [9.066, 7.584, 22.686], [3.842, 2.034, 18.585], [3.842, 1.117, 20.826], [10.565, 3.681, 20.103], [7.316, 7.912, 24.5], [5.569, 2.337, 22.68], [7.321, 5.102, 24.443], [5.57, 3.809, 24.071], [1.888, 4.853, 20.294], [5.423, 3.506, 18.941], [10.822, 5.103, 24.447], [3.82, 5.104, 24.445], [3.82, 7.914, 24.498], [9.08, -0.194, 22.488], [2.072, 5.056, 22.488], [10.822, -0.148, 24.445], [8.067, 2.315, 14.569], [3.365, 2.431, 16.747], [9.07, 2.335, 22.685], [3.81, 5.698, 20.619], [10.77, 8.625, 17.37], [2.465, 3.212, 19.353], [2.069, 7.584, 22.687], [7.069, 9.13, 20.268], [9.152, 10.13, 16.925], [3.818, 6.474, 22.973], [7.317, 6.473, 22.974], [2.07, 9.059, 24.073], [5.509, 4.706, 12.833], [8.652, 0.773, 18.658], [6.114, 6.25, 18.62], [5.574, -0.19, 22.487], [10.821, 2.662, 24.495], [9.07, 9.058, 24.073], [7.318, 2.663, 24.496], [2.072, 2.334, 22.684], [2.072, 3.808, 24.072], [9.014, -0.177, 20.407], [3.822, 2.662, 24.497], [7.822, 8.56, 17.336], [5.716, 5.071, 20.261], [7.319, 1.225, 22.972], [10.742, 6.174, 20.834], [9.026, 6.14, 18.676], [9.073, 3.808, 24.072], [5.463, -0.212, 20.421], [10.79, 0.938, 17.013], [7.184, 2.291, 19.158], [10.821, 1.221, 22.971], [5.571, 5.059, 22.486], [7.351, 1.114, 20.869], [8.078, 0.188, 11.724], [5.04, 2.802, 11.654], [0.164, 5.937, 13.713], [4.286, 3.654, 15.082], [6.591, 3.378, 15.529], [6.97, 1.688, 13.026], [3.784, 7.372, 18.211], [4.624, 5.888, 15.586], [10.809, 2.942, 17.828], [1.899, 0.941, 11.519], [7.358, 5.153, 16.728], [7.352, 3.749, 20.593], [2.701, 5.531, 13.82], [3.022, 8.013, 15.095], [1.622, 8.388, 19.85], [7.252, 8.415, 14.38], [1.602, 0.139, 13.889], [1.939, 9.798, 16.329]]}, "run_times": ["melt and quench of 2 cells with the learned potential PET-MAD, 64 runs (162 atoms): 4,202 to 8,250 s each on 4 vCPUs (AMD EPYC).", "r²SCAN relaxation, 127 runs (162 atoms): 141 to 1,299 s each on 16 vCPUs (AMD EPYC, Intel Xeon).", "HSE06 single point, 4 runs (162 atoms): 503 to 770 s each on 16 vCPUs (AMD EPYC, Intel Xeon)."]}